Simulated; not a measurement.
{"formula": "Ag5CuF6", "space_group": "P-1", "property": "electric field gradients and quadrupole couplings", "method": {"name": "r²SCAN", "program": "dft", "known_error": "In our tests on 74 crystals, none a known magnet or with a U, 83 quadrupole couplings lay typically 10% from the measured ones, but small ones can be far off, and in four salts with nearly degenerate d orbitals Fe's Mössbauer splittings were mostly 1.6 to 3 times too large."}, "notes": ["The gradients are for atoms at rest. Vzz is the tensor's principal value of largest size. A coupling is the size of eQVzz/h, for the isotope's tabulated quadrupole moment Q (Stone, IAEA, INDC(NDS)-0833, 2021). A site's number counts its element's sites in the structure's order.", "The gradients are those of the magnetic state, whose order, uneven filling of the orbitals or slight distortion can give a site a gradient or an asymmetry that the structure's symmetry forbids. Where it makes a site's atoms differ, the largest is given. An NQR line leaves out the hyperfine field of that order, which would split it.", "The remaining notes are on the crystal's structure and ground state.", "Without a U, r²SCAN can turn an insulating oxide or halide with moments into a metal.", "r²SCAN can give a metal moments that are too large, or that the real one lacks, and can choose the wrong order."], "caution": "The crystal's structure or ground state is in some doubt; see the notes after the results.", "values": {"sites": {"Ag1": {"Vzz_1e21_V_per_m2": -8.9, "asymmetry": 0.36}, "Ag2": {"Vzz_1e21_V_per_m2": 2.32, "asymmetry": 0.79}, "Ag3": {"Vzz_1e21_V_per_m2": -5.29, "asymmetry": 0.25}, "Cu": {"Vzz_1e21_V_per_m2": -20.8, "asymmetry": 0.32, "Vzz_axis": "at 90° to its shortest bond (to F)", "isotope": "63Cu", "quadrupole_coupling_size_MHz": 111, "highest_NQR_line_MHz": 56.2}, "F1": {"Vzz_1e21_V_per_m2": 4.12, "asymmetry": 0.79}, "F2": {"Vzz_1e21_V_per_m2": 6.28, "asymmetry": 0.15}, "F3": {"Vzz_1e21_V_per_m2": 4.34, "asymmetry": 0.65}}}, "structure": {"cell": {"a": 6, "b": 5.644, "c": 5.923, "alpha": 118.53, "beta": 97.28, "gamma": 101.66}, "sites": [["Ag", "1a", 0, 0, 0], ["Ag", "2i", -0.0199, 0.6302, 0.2591], ["Ag", "2i", 0.4083, 0.8273, 0.1516], ["Cu", "1h", 0.5, 0.5, 0.5], ["F", "2i", 0.3459, 0.3488, 0.1287], ["F", "2i", 0.2739, 0.6943, 0.6239], ["F", "2i", 0.2632, 0.13, 0.4951]], "relaxed_in": "r²SCAN", "starting_structure": "a calculated one from the Alexandria database"}, "ground_state": {"method": "r²SCAN", "program": "dft", "energy_above_hull_meV_per_atom": 70, "magnetic_order": "ferromagnetic", "kind_of_order_is_decided_in_this_method": false}, "notes_on_the_results": {"notes": ["By Löwdin's projections, Cu's d orbitals hold 9.22 electrons, and dxy + dx²−y² − (dxz + dyz)/2 − dz² is −0.69, with z along the axis of Vzz. These counts move charge from anions to cations, so they compare only between sites with like neighbours, and to about 0.03 electron. A positive imbalance makes Vzz more positive, but uneven p orbitals, which aren't counted, often outweigh it.", "At Ag1, Ag2, Ag3, F1, F2 and F3, a coarser mesh of k-points may change the gradient by up to a quarter, or by 0.04 × 10²¹ V/m² where it is small.", "The remaining notes are on the crystal's structure and ground state.", "The crystal's relaxation moved far from the starting structure.", "The magnetic order is undecided, since the lowest states are too close to rank with confidence."]}, "run_times": {"this_property": ["r²SCAN single point with electric field gradients, 2 runs (12 atoms, spin-polarised): 97 s (630 k-points) and 2.2 min (1,210 k-points) on 16 vCPUs (AMD EPYC).", "r²SCAN single point (12 atoms, 640 k-points, spin-polarised): 2.0 min on 16 vCPUs (AMD EPYC).", "Together these used 94 vCPU-minutes."]}}